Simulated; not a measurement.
{"formula": "SrAgFe2Cl8", "space_group": "C2/m", "property": "Bader charges", "method": {"name": "r²SCAN+U+rVV10 (U = 2.5 eV on Fe), with Bader's analysis of the density", "program": "our DFT code", "known_error": "In our tests on over 100 crystals, our DFT code's and VASP's mean charges of an element differed by 0.01 e in the median, and by about 0.3 e at most, in perchlorates, where our DFT code's match a calculation with all the electrons."}, "notes": ["Sites are numbered by element in the order of the structure's list, and are given only where an element's atoms differ by 0.05 e or more.", "A Bader charge is not an oxidation state: in a salt it's usually smaller, and in an alloy it also counts how the atoms share the space.", "Our own script averages the atoms' charges, and gives any maximum of the density on a bond between two like atoms of a non-metal or metalloid to those atoms.", "The remaining notes are on the crystal's structure and ground state.", "In our tests on five chlorides and bromides, the gap in r²SCAN with a U was up to 1.5 eV too narrow.", "r²SCAN+U+rVV10 can choose the wrong magnetic order, or give one to a crystal that really has none.", "With a U, an order of the d orbitals can distort a crystal far more than it really does."], "structure": {"cell": {"a": 19.36, "b": 7.481, "c": 10.397, "beta": 120.26}, "sites": [["Ag", "2a", 0, 0, 0], ["Ag", "2d", 0, 0.5, 0.5], ["Sr", "4i", 0.2405, 0, 0.2585], ["Fe", "4i", 0.123, 0, 0.7496], ["Fe", "4i", 0.3938, 0, 0.7669], ["Cl", "4i", 0.0092, 0, 0.7441], ["Cl", "4i", 0.2362, 0, 0.9677], ["Cl", "4i", 0.2686, 0, 0.5503], ["Cl", "4i", 0.496, 0, 0.2568], ["Cl", "8j", 0.1146, 0.2534, 0.1027], ["Cl", "8j", 0.1255, 0.2399, 0.6227]], "relaxed_in": "r²SCAN+U+rVV10 (U = 2.5 eV on Fe)", "starting_structure": "a calculated one from the Alexandria database"}, "values": {"mean_charges_e": {"Ag": 0.65, "Sr": 1.65, "Fe": 1.47, "Cl": -0.66}, "charges_of_unlike_sites_e": {"Fe1": 1.61, "Fe2": 1.33, "Cl1": -0.54, "Cl2": -0.64, "Cl3": -0.75, "Cl4": -0.63, "Cl5": -0.71, "Cl6": -0.63}, "mean_basin_volumes_Å3": {"Ag": 19.2, "Sr": 19.4, "Fe": 12.6, "Cl": 32.3}}, "ground_state": {"method": "r²SCAN+U+rVV10", "program": "our DFT code", "energy_above_hull_meV_per_atom": 85, "magnetic_order": "antiferromagnetic"}, "notes_on_the_results": {"notes": ["The remaining notes are on the crystal's structure and ground state.", "The crystal's relaxation began in space group P-3m1 with 12 atoms in the primitive cell, and didn't keep that symmetry.", "Against the structure on which the magnetic orders were first compared, the lowest one's relaxation shifts atoms by up to 0.24 Å."]}, "run_times": {"this_property": ["Our DFT code, r²SCAN+U+rVV10 single point with Bader charges (24 atoms, 72 k-points, spin-polarised): 2.5 min on 16 vCPUs (Intel Xeon)."]}}